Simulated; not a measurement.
{"formula": "CaLaY2Sb4", "space_group": "P2/m", "property": "orbital make-up of the electronic states", "method": {"name": "r²SCAN+rVV10, with Löwdin's projections of the states", "program": "our DFT code", "known_error": "In our tests on 61 crystals, our DFT code and VASP agreed within 0.05 eV on a centre and 1 point on a share nine times in ten, but another choice of orbitals often changes a share by 10 to 60% of itself, and typically moves a centre by 0.1 eV, or by 0.3 for an early metal's d and 0.7 for a metal's p."}, "notes": ["Our DFT code projects the states on free atoms' orbitals, made orthogonal by Löwdin's method, and our own script averages over energy, so counts and shares are approximate.", "A shell's centre is the mean energy of the middle 80% of its filled states, over all its element's atoms, and its marks are the means around their 10% and 90% points. Its count includes its share of the bonds, so a formally empty shell has one too.", "Energies are from the Fermi level, and states are counted down to −12 eV, or −17 for La 5d, Y 4d, Sb 5s and Sb 5p. A shell may have gaps between its marks, so its centre is a mean and needn't be a level. Weight in a distant band can pull a mark far out, and the centre too.", "Densities of states are of both spins, and are converged to about 5%, except beside narrow peaks and in dips. Those at the Fermi level are averaged over about 0.1 eV, so beside a steep edge they take in its tail.", "The rest of the states lies in shells that aren't named, such as most elements' outer s, or in no orbital, as between the atoms. Most metals' empty p shells aren't projected on, so their neighbours' counts and shares take in part of that weight.", "The empty d shell of Ca is projected on for the shares, and not for the counts.", "The d shells of Ca, La and Y are wide enough to take in part of the neighbours' states, so their weight in the filled states and at the Fermi level can be too high.", "The f shell of La is empty in the free atom, so its count is mixed in from other states, and its weight in the filled states and at the Fermi level depends much on the projection.", "These states are calculated without spin–orbit coupling, which would split Sb 5p."], "structure": {"cell": {"a": 7.671, "b": 4.452, "c": 7.828, "beta": 109.27}, "sites": [["Ca", "1a", 0, 0, 0], ["La", "1e", 0.5, 0.5, 0], ["Y", "1f", 0, 0.5, 0.5], ["Y", "1g", 0.5, 0, 0.5], ["Sb", "2m", 0.2436, 0, 0.7369], ["Sb", "2n", 0.2528, 0.5, 0.2625]], "relaxed_in": "r²SCAN+rVV10", "starting_structure": "a calculated one from the Alexandria database"}, "values": {"filled_shells": {"La 5d": {"electrons_per_atom": 2.0, "centre_eV": null, "lower_mark_eV": null, "upper_mark_eV": -0.5}, "La 4f": {"electrons_per_atom": 0.2, "centre_eV": -0.85, "lower_mark_eV": -3.5, "upper_mark_eV": -0.2}, "Y 4d": {"electrons_per_atom": 1.9, "centre_eV": null, "lower_mark_eV": null, "upper_mark_eV": -0.5}, "Sb 5s": {"electrons_per_atom": 1.6, "centre_eV": -8.28, "lower_mark_eV": -8.8, "upper_mark_eV": -7.5}, "Sb 5p": {"electrons_per_atom": 4.0, "centre_eV": -1.39, "lower_mark_eV": -2.7, "upper_mark_eV": -0.4}}, "states_at_the_fermi_level_per_eV_per_atom": 0.4, "mean_states_per_eV_per_atom_in_ranges_from_the_fermi_level": {"−1.5 to 0 eV": 1.16, "−0.3 to 0 eV": 0.61, "0 to 0.3 eV": 0.27, "0 to 1.5 eV": 0.15}, "shares_at_the_fermi_level_percent": {"Sb 5p": 70, "Y 4d": 11, "La 5d": 7, "Ca 3d": 7, "La 4f": 2, "the rest": 2}, "states_at_the_fermi_level_per_eV_per_atom_of_its_element": {"Ca 3d": 0.24, "La 5d": 0.24, "La 4f": 0.07, "Y 4d": 0.17, "Sb 5s": 0.003, "Sb 5p": 0.56}}, "ground_state": {"method": "r²SCAN+rVV10", "program": "our DFT code", "energy_above_hull_meV_per_atom": 52, "magnetic_order": "none"}, "notes_on_the_results": {"notes": ["Part of La 5d lies far down, among the s bands, which pull its lower mark down to −7.2 eV, and can pull its centre too, which comes out at −1.93 eV, so neither is given as a value.", "Part of Y 4d lies far down, among the s bands, which pull its lower mark down to −7.1 eV, and can pull its centre too, which comes out at −1.80 eV, so neither is given as a value.", "Within 1.5 eV of the Fermi level the density of states, per eV and atom and averaged over about 0.1 eV, is highest (1.62) at −0.90 eV. It stays above half of that from −1.63 to −0.33 eV, which reaches beyond those 1.5 eV. Within 1.5 eV of the Fermi level it is lowest (0.059) at +0.70 eV."]}, "run_times": {"this_property": ["Our DFT code, r²SCAN+rVV10 single point with density of states, 2 runs (8 atoms, 200 k-points, 1,215-point k-mesh for the density of states): 34 to 36 s each on 16 vCPUs (AMD EPYC).", "Of these, the runs added for the analysis of the shells (methods run: r²SCAN+rVV10) used 9.6 vCPU-minutes.", "Of these, the runs added for the analysis of the Fermi level (methods run: r²SCAN+rVV10) used 9.1 vCPU-minutes.", "A calculation may also rest on runs that weren't added for it."]}}